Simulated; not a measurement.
{"formula": "KNa2AlP2", "space_group": "Ibam", "property": "band gap", "method": {"name": "HSE06, without phonons or spin–orbit coupling, but for the values that name the coupling", "program": "dft", "known_error": "In our tests on 150 semiconductors to which it gave 1 to 4 eV, HSE06 missed the measured gap by 0.3 eV on average, and was up to about 1 eV too narrow in ionic ones."}, "notes": ["Coordinates of k are in the reciprocal axes of the conventional cell."], "values": {"band_gap_eV": 1.81, "gap_type": "indirect", "valence_top_at": "zone-boundary point k = (0, 1, 0)", "conduction_bottom_at": "Γ", "least_direct_gap_eV": 1.93, "least_direct_gap_at": "Γ", "band_gap_with_spin_orbit_eV": 1.81}, "structure": {"cell": {"a": 7.714, "b": 12.462, "c": 6.183}, "sites": [["K", "4a", 0, 0, 0.25], ["Na", "8j", 0.1567, 0.3016, 0], ["Al", "4b", 0.5, 0, 0.25], ["P", "8j", 0.1742, 0.6026, 0]], "relaxed_in": "r²SCAN+rVV10", "starting_structure": "a calculated one from the Open Quantum Materials Database"}, "ground_state": {"method": "r²SCAN+rVV10", "program": "dft", "energy_above_hull_meV_per_atom": 67, "band_gap_eV": 1.48, "magnetic_order": "none"}, "notes_on_the_results": {"notes": ["Spin–orbit coupling doesn't change the gap in r²SCAN on this structure, and so is taken not to change HSE06's."]}, "run_times": {"this_property": ["HSE06 single point with band energies (12 atoms, 75 k-points, bands at 8 k-points): 22 s on 16 vCPUs (Intel Xeon).", "r²SCAN single point, 2 runs (12 atoms): 9 s (32 k-points) and 15 s (135 k-points) on 4 vCPUs (Intel Xeon).", "r²SCAN single point with band energies (12 atoms, 32 k-points, bands at 66 k-points): 17 s on 16 vCPUs (Intel Xeon).", "r²SCAN single point with band energies (12 atoms, 32 k-points, bands at 14 k-points): 12 s on 4 vCPUs (Intel Xeon).", "r²SCAN+SOC single point with band energies (12 atoms, 32 k-points, with a search for the band edges over many further k-points): 5 s on 16 vCPUs (AMD EPYC).", "Together these used 14 vCPU-minutes.", "Of these, the runs added for a study of the band edges with spin–orbit coupling (methods run: r²SCAN, r²SCAN+SOC) used 8.3 vCPU-minutes.", "A calculation may also rest on runs that weren't added for it."]}}